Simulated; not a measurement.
{"formula": "MgB9N", "space_group": "R-3m", "property": "point defect", "of": {"defect": "Si on N's site"}, "method": {"name": "r²SCAN supercell at one k-point, searched from several starting structures in PBEsol, corrected for its size, and set against HSE06's band edges", "program": "VASP 6.6.1, with our DFT code for the band edges and the permittivity, and pydefect 0.10.1 for the correction", "known_error": "Twenty-four acceptors' levels were 0.26 eV from measured ones on average, and mostly too deep; formation energies were 0.5 eV off for Schottky and Frenkel pairs, nearly all in halides, and a like calculation of neutral oxygen vacancies was 0.8 eV off."}, "notes": ["Charges from +3 to −1 were calculated, in a supercell of 88 atoms whose images lie 9.2 Å apart. There, at one mean-value k-point, away from Γ, VASP relaxed 14 defect structures with PBEsol, and then, with r²SCAN, the best at each charge that the defect held. A relaxation stops, often at its first step in the second functional, once it is predicted to gain under 4 meV more in the first or 8 meV in the second, and that gain is counted. One that runs out of steps may have up to 50 meV left. The size correction (after Kumagai and Oba) uses a static permittivity of 9.3 to 17.5 by axis.", "N₂ is taken as no richer than at 1000 K and 1 bar, and all else is at 0 K.", "Only the nearest neighbours are listed, so longer bonds may be left out.", "The remaining notes are on the crystal's structure and ground state.", "The gap in r²SCAN is typically 20 to 30% too narrow, by our tests."], "caution": "Some of these results are doubtful; see the notes after them.", "structure": {"cell": {"a": 5.478, "c": 19.987}, "sites": [["Mg", "6c", 0, 0, 0.1959], ["B", "18h", 0.1059, 0.8941, 0.5362], ["B", "18h", 0.1078, 0.8922, 0.0676], ["B", "18h", 0.1562, 0.8438, 0.6827], ["N", "6c", 0, 0, 0.3004]], "relaxed_in": "r²SCAN", "starting_structure": "a measured one from the Crystallography Open Database"}, "values": {"host_band_gap_eV": 2.37, "stable_charges": [1, 0, -1], "further_charges_may_be_stable": true, "transition_levels": [{"charges": "+1/0", "above_valence_band_eV": 1.05, "below_conduction_band_eV": 1.31}, {"charges": "0/-1", "above_valence_band_eV": 2.13, "below_conduction_band_eV": 0.24}], "formation_energy_with_fermi_level_at_valence_band_top_eV": {"+1": 2.99, "0": 4.04, "-1": 6.17}, "formation_energy_with_fermi_level_in_mid_gap_eV": 4.04, "growth_for_these_energies": {"favours_the_defect": "most", "chemical_potentials_from_elements_at_0_K_eV": {"Si": -0.01, "N": -3.23}, "in_equilibrium_with": ["solid MgB₇ from the Materials Project", "solid MgSi₂B₁₂ from the Materials Project", "solid Mg₂Si from the Materials Project"]}, "unpaired_electrons": {"+1": 0, "0": 1, "-1": 0}, "capture_of_a_carrier": {"charge_before": -1, "captures": "hole", "zero_phonon_line_eV": 2.13, "relaxation_energy_eV": 0.52, "mean_phonon_energy_meV": 62, "huang_rhys_factor": 8.5, "classical_barrier_to_nonradiative_capture_eV": 1.22, "emission_peak_if_radiative_eV": 1.6, "emission_width_at_300_K_eV": 0.46}}, "ground_state": {"method": "r²SCAN", "program": "our DFT code", "energy_above_hull_meV_per_atom": 0, "magnetic_order": "none"}, "notes_on_the_results": {"notes": ["Aligned by the mean electrostatic potential, HSE06's valence-band top lies 0.42 eV below r²SCAN's, and its conduction-band bottom 0.06 eV above r²SCAN's, whose gap is 1.89 eV with the supercell's settings. Unless it is said below, a deep level stays put while those edges move, so its depth changes by that edge's shift.", "At a charge of −1, it has 3 B at 1.83 Å, where N had 3 B at 1.52 Å, and lies 0.3 Å off the site. At a charge of 0, with one unpaired electron and 59% of the atoms' spin on one Si and one Mg, it has 3 B at 1.80 Å, where N had 3 B at 1.52 Å. At a charge of +1, it has 3 B at 1.78 Å, where N had 3 B at 1.52 Å, and lies 0.4 Å off the site. At a charge of +2, with one unpaired electron and 48% of the atoms' spin on two B, it has 3 B at 1.84 to 1.90 Å, where N had 3 B at 1.52 Å, and lies 1.2 Å off the site.", "At a charge of −1 the defect can capture a hole from the valence-band top, which frees 2.13 eV. The atoms then move, by 1.3 amu^½ Å in mass-weighted distance, and give 0.52 eV to phonons, so the emission peaks at 1.60 eV. Of that relaxation, 0.16 eV is the correction for the cell's size, mostly for the ions' polarisation beyond it. The motion and its forces are only those within the cell. By the forces that set off that motion, the phonons' mean energy is 62 meV, and so the Huang–Rhys factor is 8.5. That makes the band 0.42 eV wide at half its height in the cold, and 0.46 eV at 300 K. The two states' parabolas cross 1.2 eV up, which is the classical barrier to capture without light. Any error in HSE06's gap passes into these energies. Stiff modes rule the phonons' mean energy, so the Huang–Rhys factor is a lower bound. In our tests in GaN, this method's emission peaks were 0.15 to 0.9 eV too low.", "Not every starting structure settled in the search for a distortion that traps a hole at a charge of −1, so a lower state at a charge of 0 may have been missed.", "At a charge of +2 the last hole lies on the host, is repelled by the defect, and is bound by less than the valence-band top moves from r²SCAN to HSE06, so that charge isn't counted. Whether a charge more positive than +1 is stable isn't known, since that turns on an energy that this method can't give.", "These numbers aren't settled, and are only for information. With the Fermi level at the valence-band top, the formation energy came out at 2.98 eV at a charge of +3 and 2.89 eV at +2. Counted from the valence-band top, the runs put the level (+2/+1) at 0.10 eV."]}, "run_times": {"this_property": ["Our DFT code, r²SCAN single point (22 atoms, 108 k-points): 7 s on 4 vCPUs (Intel Xeon 6975P-C).", "Our DFT code, HSE06 single point with band energies (22 atoms, 108 k-points, bands at 3 k-points): 1.8 min on 16 vCPUs (Intel Xeon).", "Our DFT code, r²SCAN single point with band energies (22 atoms, 128 k-points, bands at 4 k-points): 5 s on 4 vCPUs (Intel Xeon 6975P-C).", "Our DFT code, r²SCAN DFPT Γ-point phonons, permittivity and Born charges with their ground state (22 atoms, 108 k-points, 108-point k-mesh for the density and further k-points of its own for the field's response): 21 s on 16 vCPUs (AMD EPYC).", "pydefect, finite-size charge corrections, 37 runs: 2 to 4 s each on 4 vCPUs, summing to 99 s.", "Its runs, timed or not, include those on the perfect crystal, and any on an element, but not those behind its hull of competing phases."]}}